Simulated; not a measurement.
{"formula": "Ba2In3Sn4", "space_group": "Cmce", "property": "orbital make-up of the electronic states", "method": {"name": "r²SCAN, with Löwdin's projections of the states", "program": "our DFT code", "known_error": "In our tests on 61 crystals, our DFT code and VASP agreed within 0.05 eV on a centre and 1 point on a share nine times in ten, but another choice of orbitals often changes a share by 10 to 60% of itself, and typically moves a centre by 0.1 eV, or by 0.3 for an early metal's d and 0.7 for a metal's p."}, "notes": ["Our DFT code projects the states on free atoms' orbitals, made orthogonal by Löwdin's method, and our own script averages over energy, so counts and shares are approximate.", "A shell's centre is the mean energy of the middle 80% of its filled states, over all its element's atoms, and its marks are the means around their 10% and 90% points. Its count includes its share of the bonds, so a formally empty shell has one too.", "Energies are from the Fermi level, and states are counted down to −17 eV. A shell may have gaps between its marks, so its centre is a mean and needn't be a level. Weight in a distant band can pull a mark far out, and the centre too.", "Densities of states are of both spins, and are converged to about 5%, except beside narrow peaks and in dips. Those at the Fermi level are averaged over about 0.1 eV, so beside a steep edge they take in its tail.", "The rest of the states lies in shells that aren't named, such as most elements' outer s, or in no orbital, as between the atoms. Most metals' empty p shells aren't projected on, so their neighbours' counts and shares take in part of that weight.", "The empty d shell of Ba is projected on for the shares, and not for the counts.", "The d shell of Ba is wide enough to take in part of the neighbours' states, so its weight at the Fermi level can be too high.", "These states are calculated without spin–orbit coupling, which would split Ba 5p, In 5p and Sn 5p.", "The remaining notes are on the crystal's structure and ground state.", "r²SCAN puts grey tin, the reference for Sn, about 0.1 eV per atom too far below white tin, the metal (against the real difference in Mehl et al., arXiv:2010.07168). So a metal's formation energy can be about 0.1 eV too high for each Sn atom, as our fit to measured intermetallics also finds, with a wide scatter. That changes its energy above the hull only where elemental Sn is a competing phase."], "structure": {"cell": {"a": 6.885, "b": 17.483, "c": 9.163}, "sites": [["Ba", "8f", 0, 0.1132, 0.4169], ["In", "4a", 0, 0, 0], ["In", "8e", 0.25, 0.2795, 0.25], ["Sn", "8e", 0.25, 0.4458, 0.25], ["Sn", "8f", 0, 0.1849, 0.0429]], "relaxed_in": "r²SCAN", "starting_structure": "a calculated one from the Alexandria database"}, "values": {"filled_shells": {"Ba 5p": {"electrons_per_atom": 6.0, "centre_eV": -13.92, "lower_mark_eV": -14.1, "upper_mark_eV": -13.5}, "In 5s": {"electrons_per_atom": 1.2, "centre_eV": -5.5, "lower_mark_eV": -8.8, "upper_mark_eV": -2.1}, "In 5p": {"electrons_per_atom": 2.1, "centre_eV": -3.41, "lower_mark_eV": -8.3, "upper_mark_eV": -0.8}, "Sn 5s": {"electrons_per_atom": 1.5, "centre_eV": -6.86, "lower_mark_eV": -9.0, "upper_mark_eV": -2.5}, "Sn 5p": {"electrons_per_atom": 2.9, "centre_eV": -2.22, "lower_mark_eV": -6.3, "upper_mark_eV": -0.4}}, "states_at_the_fermi_level_per_eV_per_atom": 0.42, "mean_states_per_eV_per_atom_in_ranges_from_the_fermi_level": {"−1.5 to 0 eV": 0.55, "−0.3 to 0 eV": 0.46, "0 to 0.3 eV": 0.36, "0 to 1.5 eV": 0.41}, "shares_at_the_fermi_level_percent": {"Sn 5p": 56, "Ba 5d": 16, "In 5p": 11, "Sn 5s": 6, "In 5s": 6, "the rest": 4}, "states_at_the_fermi_level_per_eV_per_atom_of_its_element": {"Ba 5d": 0.31, "In 5s": 0.071, "In 5p": 0.14, "Sn 5s": 0.06, "Sn 5p": 0.53}}, "ground_state": {"method": "r²SCAN", "program": "our DFT code", "energy_above_hull_meV_per_atom": 42, "magnetic_order": "none"}, "notes_on_the_results": {"notes": ["Within 1.5 eV of the Fermi level the density of states, per eV and atom and averaged over about 0.1 eV, is highest (0.71) at −1.40 eV. Within 1.5 eV of the Fermi level it is lowest (0.31) at +0.35 eV."]}, "run_times": {"this_property": ["Our DFT code, r²SCAN single point with density of states, 2 runs (18 atoms, 144 k-points, 700-point k-mesh for the density of states): 53 s to 2.7 min each on 16 vCPUs.", "Of these, the runs added for the analysis of the shells (methods run: r²SCAN) used 14 vCPU-minutes.", "Of these, the runs added for the analysis of the Fermi level (methods run: r²SCAN) used 43 vCPU-minutes.", "A calculation may also rest on runs that weren't added for it."]}}